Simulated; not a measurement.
{"fragment": "CH3CCCCH2", "formula": "C5H5", "covered_by": "Al*, 16 in the cell, or 15.8 a nm²", "face": "RhAl(110)", "about": "Part of a network of reactions for the thermal atomic layer deposition of RhAl on itself. The slab was cut from the crystal at rev-vdW-DF2's lattice (a = 2.990 Å), and is 6.4 Å thick, with its lowest 50% of atoms held and Al and Rh outermost. In rev-vdW-DF2 it had the lowest surface energy of 8 endings of 5 low-index faces that aren't polar, each in its smallest cell, at chemical potentials midway between those of the film's equilibria with its two neighbouring solids. In rev-vdW-DF2's tests of this slab with Cl, CO and an adatom, a finer k-mesh than the energies' moved an energy of adsorption by up to 0.04 eV (2.3%), a wider cell (where the site was the same) by 0.009 eV (0.5%), and more held layers by 0.06 eV (3.7%), where the percentages are of those energies' mean size.", "method": "Plane-wave PAW DFT in our DFT code. rev-vdW-DF2 made the structures and vibrations, from starts that learned potentials proposed, and r²SCAN+rVV10, optB88-vdW and RPBE are single points on those structures. optB88-vdW is close kin to rev-vdW-DF2, so their agreement shows little. RPBE has no dispersion, so it binds large fragments too weakly, to the slab and to each other. A star marks what is adsorbed. Energies are electronic, with no zero-point energy unless they say so. PET-MAD ran with D3 dispersion. The slab is Al32Rh32, with its lowest 32 atoms held, in a cell of 1.01 nm² by 27.5 Å, with a dipole correction. Its k-mesh is 2×2 shifted for structures and 3×3 for energies, which are extrapolated from a Gaussian smearing of 0.2 eV. Each energy had a search for lower electronic states. rev-vdW-DF2's also tested for a magnet, and the other methods have spin only where it found one. In a bond or a structure the slab's atoms are marked (s) and the layer's (l), and z is from the slab's highest atom under the layer alone. Atoms count as bonded within 1.22 times the sum of their covalent radii plus 0.1 Å, and hollows of different stacking aren't told apart. Wavenumbers are with the slab held still, so by the reduced mass the stretch of a bond to one of its atoms is too low, by up to about half where that atom is much the lighter. The layer is held still too, so the stretch of a heavy atom's bond to one of its light atoms can be several times too low. The layer serves as the surface. Its atoms stay near their places in the lowest arrangement found in which all touch the slab, and none of the slab's moves by over about 1.8 Å. Each energy is taken against that layer alone. Whatever the equation names is added to the whole layer. Whether such a layer would form, or last at a process's temperature, isn't tested here.", "the_layer_alone_in_rev-vdW-DF2": {"copies_by_their_bonds": {"Al to 1 Al and 1 Rh": 4, "Al to 1 Al and 2 Rh": 4, "Al to 2 Al and 1 Rh": 4, "Al to 2 Al": 2, "Al to 2 Al and 2 Rh": 2}, "contacts_of_bonding_length_between_copies": {"Al–Al": 48}}, "known_errors": ["Against 9 binding energies of H, O and small molecules on Ru, Rh and Ir, derived from measurements, the mean absolute error was 0.33 eV (29% of the mean size) in rev-vdW-DF2, 0.49 (43%) in r²SCAN+rVV10, 0.33 (29%) in optB88-vdW and 0.29 (25%) in RPBE. In rev-vdW-DF2, all of them were too strong. RPBE's error is mostly that of NH₃ and two alkanes, which it binds too weakly or not at all. In rev-vdW-DF2, 7 differences between them of over 0.2 eV (0.61 on average) were 25% off, and 100% had the right sign. So rev-vdW-DF2 missed our pass mark (0.2 eV and 25%, with differences under 50% off and 85% right in sign). Trends between faces are barely tested. No measured case had a halogen, a precursor or a large ligand, or was on Mo or a compound.", "That check is of clean faces. Among spectators only two values were checked, water's binding among O on Ru and CO's barrier to burning among O on Rh (with 0.44 of a layer, against the measured 0.5), and the mean absolute error was 0.18 eV (20% of the mean size) in rev-vdW-DF2, 0.33 (37%) in r²SCAN+rVV10, 0.18 (21%) in optB88-vdW and 0.27 (30%) in RPBE. These are too few for a pass.", "A lower arrangement may exist. A fragment that is no step's reactant has seldom had such a start.", "Of 161 random states and tops on covered faces, a search twice as long from another seed found one lower by over 0.1 eV for 29 (18%), by 1.12 eV at most, and only a higher one for 25. It found one for 1 of the 2 that had none.", "In 14 random cases with no spin in the narrower cells, VASP's r²SCAN+rVV10 gave the saddles' heights over their two ends within 0.008 eV of this program's on average (1.0% of their mean size), and 0.04 eV at worst."], "search": "The learned potential PET-MAD relaxed 112 starts, and then 96 changes to the lowest. Another learned potential relaxed the lowest again, with more starts. DFT relaxed 5 of the proposed structures.", "reaction": "5 CH4(g) → CH3CCCCH2* + 7.5 H2(g)", "its_energy_eV": {"covered": {"rev-vdW-DF2": 5.96, "r²SCAN+rVV10": 7.13, "optB88-vdW": 5.63, "RPBE": 7.09, "range": "1.50 eV, 23% of their mean size (1.50 eV without RPBE)", "signs": "agree"}, "clean": {"rev-vdW-DF2": 5.83, "r²SCAN+rVV10": 6.42, "optB88-vdW": 5.86, "RPBE": 7.27}}, "rise_from_the_clean_face_eV": {"rev-vdW-DF2": 0.13, "r²SCAN+rVV10": 0.72, "optB88-vdW": -0.22, "RPBE": -0.18, "range": "0.94 eV, 301% of their mean size (0.94 eV without RPBE)", "signs": "differ"}, "in_rev-vdW-DF2": {"bonded": "C to 1 Al (×3)", "bonded_on_the_clean_face": "C to 1 Rh; C to 2 Al and 1 Rh (×2)", "bonds_to_the_slab_Å": {"C1–Al(l)": [2.04], "C4–Al(l)": [2.02], "C6–Al(l)": [2.01]}, "own_bonds_Å": {"C1–C4": 1.49, "C4–C5": 1.33, "C5–C6": 1.31, "C6–C7": 1.51}, "bader_charge_e": -1.95, "bader_charges_e": {"C1": -0.57, "C4": -0.57, "C5": -0.36, "C6": -0.54, "C7": 0.05}, "work_function_eV": {"the_layer_alone": 4.21, "with_it": 4.3}, "structure_Å": "C1 0.00 0.00 5.25; H2 0.87 0.14 5.91; H3 -0.88 0.50 5.68; C4 -0.26 -1.44 4.93; C5 0.53 -2.48 5.14; C6 1.24 -3.58 5.10; C7 1.24 -4.69 6.12; H8 2.25 -4.87 6.52; H9 0.57 -4.47 6.97; H10 0.92 -5.64 5.66; Al(l) 0.31 0.80 3.39; Al(l) -1.47 -1.89 3.38; Al(l) 2.03 -3.84 3.27"}, "doubts": ["Some of these results are doubtful; see the notes after them."], "notes_on_the_results": {"doubts": ["CH3CCCCH2* moves an atom of the slab or the layer by 1.49 Å, so it doesn't simply lie on the face as that was cut."]}, "run_times": ["a search for a fragment's layers with the learned potential PET-MAD (84 atoms): 952 s on 16 vCPUs (AMD EPYC).", "anneals by molecular dynamics, and relaxations with a learned potential, and not DFT (80 atoms): 127 s on one shared H100.", "relaxations with a learned potential, and not DFT, 2 runs (80 to 90 atoms): 1 to 25 s each on one shared H100.", "rev-vdW-DF2 relaxation of a slab in our DFT code, 8 runs (80 to 90 atoms): 39 to 337 s each on 16 vCPUs (AMD EPYC, Intel Xeon).", "rev-vdW-DF2 single point on a slab in our DFT code, with a search for lower electronic states, 4 runs (80 to 90 atoms): 32 to 377 s each on 16 vCPUs (AMD EPYC, Intel Xeon).", "a search for a fragment's poses with the learned potential PET-MAD (90 atoms): 1,545 s on 16 vCPUs (Intel Xeon).", "r²SCAN+rVV10 single point on a slab in our DFT code, with a search for lower electronic states, 2 runs (80 to 90 atoms): 104 to 458 s each on 16 vCPUs (AMD EPYC, Intel Xeon).", "optB88-vdW single point on a slab in our DFT code, with a search for lower electronic states, 2 runs (80 to 90 atoms): 44 to 52 s each on 16 vCPUs (AMD EPYC).", "RPBE single point on a slab in our DFT code, with a search for lower electronic states, 2 runs (80 to 90 atoms): 55 to 58 s each on 16 vCPUs (Intel Xeon).", "rev-vdW-DF2 force constants of an adsorbate by finite differences in our DFT code, 2 runs (90 atoms): 357 to 532 s each on 16 vCPUs (AMD EPYC, Intel Xeon)."]}